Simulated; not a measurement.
{"formula": "Sc3AuZn2", "space_group": "P-3m1", "property": "plasma frequency and Fermi velocity", "method": {"name": "r²SCAN", "program": "The DFT code and BoltzTraP2 26.3.1", "known_error": "In our tests on 28 metals, its plasma frequencies missed the measured ones by 13% in the median and were mostly too high, most of all in the magnets Fe and FeSn, at 1.7 and 2.6 times the measured."}, "notes": ["BoltzTraP2 interpolated the bands from 231 irreducible k-points. The sums over the Fermi surface are at 300 K, without spin–orbit coupling. The plasma frequency is Drude's, unscreened. All electrons are taken to have one mean free path λ, which isn't calculated. Correlations that make electrons heavier are left out."], "values": {"plasma_frequency_eV": 4.23, "rms_fermi_velocity_1e5_m_per_s": 4.5, "resistivity_times_mean_free_path_1e-16_ohm_m2": 13.1, "lowest_plasma_frequency_eV": 3.75, "highest_plasma_frequency_eV": 4.46, "resistivity_times_mean_free_path_along_best_axis_1e-16_ohm_m2": 11.9, "resistivity_times_mean_free_path_along_worst_axis_1e-16_ohm_m2": 16.2}, "structure": {"cell": {"a": 4.735, "c": 5.799}, "sites": [["Sc", "1a", 0, 0, 0], ["Sc", "2d", "1/3", "2/3", 0.3354], ["Au", "1b", 0, 0, 0.5], ["Zn", "2d", "1/3", "2/3", 0.8478]], "relaxed_in": "r²SCAN", "starting_structure": "a calculated one from the Alexandria database"}, "ground_state": {"method": "r²SCAN", "program": "dft", "energy_above_hull_meV_per_atom": 5, "magnetic_order": "none"}, "notes_on_the_results": {"notes": ["The plasma frequency is 4.46 eV in the ab plane and 3.75 along c, with a root mean square of 4.23. On their own k-mesh, these sums have 0.64 states per eV and atom at the Fermi level.", "The resistivity times λ is 11.9 × 10⁻¹⁶ Ω m² in the ab plane and 16.2 along c, with a harmonic mean of 13.1."]}, "run_times": {"this_property": ["r²SCAN single point with band energies, 2 runs (6 atoms, 525 k-points): 12 s (bands at 94 k-points) and 22 s (bands at 231 k-points) on 4 vCPUs (AMD EPYC).", "r²SCAN single point with band energies (6 atoms, 525 k-points, bands at 320 k-points): 10 s on 16 vCPUs (AMD EPYC).", "BoltzTraP2, band interpolation and Boltzmann transport, 2 runs (6 atoms, 4 bands): 5 s (231 irreducible k-points) and 6 s (94 irreducible k-points) on 4 vCPUs (Intel Xeon).", "Together these used 5.7 vCPU-minutes."]}}